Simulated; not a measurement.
{"formula": "Ba2Ag3In6", "space_group": "P-62m", "property": "optical response and colour of a metal", "method": {"name": "r²SCAN", "program": "dft", "known_error": "In our tests on 21 metals, its reflectance near 633 nm missed the measured one by 4 percentage points in the median, but by 19 to 28 in copper, TiN and AuAl₂, and in an earlier test by 38 in VN."}, "notes": ["The spectrum is that of independent particles, without local fields or spin–orbit coupling. The free electrons' damping isn't calculated, but taken as 0.1 eV. The transitions between bands are smeared by 0.1 eV, and their lifetimes, which would smooth peaks and dips, are left out.", "A reflectance is a flat surface's at normal incidence, and the colour is that of its mirror reflection in daylight. They and ε are means over polarisations. The film is free-standing and has that mean ε, and the sunlight is AM1.5G. The sphere is far smaller than the wavelength, and a value for a range is a mean over photon energy. The dip is the lowest clear local minimum from 390 to 750 nm, and its place is only rough.", "r²SCAN puts the filled d bands of Ag too high, so any transitions from them begin too low, in a true metal by some tenths of an eV.", "The lowest plasmon is taken as the first energy at which ε₁ rises through zero with an ε₂ under 2, or under 5 if that zero is sharp. The strongest peak of energy loss can lie far higher. Over 8 eV ε₁ often grazes zero, so the plasmon can be many eV wide, and another zero could have counted. Its energy hasn't been tested against measurement."], "values": {"unscreened_plasma_energy_of_free_electrons_eV": 3.02, "least_unscreened_plasma_energy_over_polarisations_eV": 2.34, "polarisation_of_plasmon_and_onset": "along c", "lowest_plasmon_eV": 10.33, "interband_onset_eV": null, "reflectance_percent": {"450 nm": 57, "550 nm": 58, "633 nm": 59, "650 nm": 61}, "permittivity_at_633_nm": {"ε1": -5.7, "ε2": 17}, "dip_in_reflectance": {"wavelength_nm": 610, "reflectance_percent": 56}, "interband_ε2": {"0.5 eV": 65, "0.75 eV": 72, "1 eV": 50, "1.25 eV": 33, "1.5 eV": 23, "2 eV": 17, "3 eV": 13, "5 eV": 3.2}, "plasmonic_quality_−ε1/ε2_at_633_nm": 0.34, "colour_CIELAB": {"L*": 80, "a*": 1, "b*": -1, "C*": 1}, "sunlight_absorbed_by_an_opaque_piece_percent": 37, "daylight_through_a_10_nm_film_percent": 25, "width_of_hyperbolic_range_eV": 0.0, "absorption_of_a_small_sphere_in_water_um2_per_um3": {"400 to 700 nm": 16, "700 to 1350 nm": 4.6}, "mean_interband_ε2_from_800_to_2500_nm": 48}, "structure": {"cell": {"a": 8.724, "c": 4.643}, "sites": [["Ba", "2c", "1/3", "2/3", 0], ["Ag", "3g", 0.3686, 0, 0.5], ["In", "3f", 0.1955, 0, 0], ["In", "3g", 0.6952, 0, 0.5]], "relaxed_in": "r²SCAN", "starting_structure": "a calculated one from the Alexandria database"}, "ground_state": {"method": "r²SCAN", "program": "dft", "energy_above_hull_meV_per_atom": 60, "magnetic_order": "none"}, "notes_on_the_results": {"notes": ["The free electrons' plasma energy is 3.02 eV (2.3 across c and 4.0 along c). The plasmon is given for light polarised along c, where the crystal conducts best. That polarisation's ε₁ first rises through zero at 0.45 eV, but with an ε₂ of 74 that is too damped to count as a plasmon. The lowest zero that is sharp, or has little loss, is the plasmon at 10.33 eV.", "Up to 8 eV, the mean ε₂ of the transitions between bands has a local peak of 71 at 0.7 eV. For light polarised along c, the ε₂ of the transitions between bands is already over 1 at 0.3 eV, the lowest energy that is looked at, so no onset is given. A clear window, in which it stays under 1 just above the plasmon, is looked for only where the plasmon lies under 5 eV.", "At 633 nm, depending on the polarisation, it reflects 57% across c and 62% along c, a contrast of 5 points.", "The absorption of a small sphere of it in water has no strong, clear peak between 0.5 and 5 eV, but rises to 145 μm² per μm³ by 5 eV. The sphere's plasmon needs ε₁ near −3.5 and a small ε₂.", "From 0.3 eV, the lowest energy that is looked at, to 0.45 eV, ε₁ is negative for one polarisation and positive for another, and that is the widest of several such stretches. But to count as hyperbolic it has to be larger in size than ε₂ in both, and no such range is 0.05 eV wide. Within that stretch it comes nearest at 0.40 eV, where ε is 18 + 74i across c and −19 + 74i along c."]}, "run_times": {"this_property": ["r²SCAN single point with independent-particle optics (11 atoms, 250 k-points, 174 bands, k·p interpolation between the k-points): 2.5 min on 4 vCPUs (AMD EPYC)."]}}